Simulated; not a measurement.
{"formula": "AcPSe", "space_group": "I4mm", "property": "orbital make-up of the electronic states", "method": {"name": "r²SCAN+rVV10, with Löwdin's projections of the states", "program": "our DFT code", "known_error": "In our tests on 61 crystals, our DFT code and VASP agreed within 0.05 eV on a centre and 1 point on a share nine times in ten, but another choice of orbitals often changes a share by 10 to 60% of itself, and typically moves a centre by 0.1 eV, or by 0.3 for an early metal's d and 0.7 for a metal's p."}, "notes": ["Our DFT code projects the states on free atoms' orbitals, made orthogonal by Löwdin's method, and our own script averages over energy, so counts and shares are approximate.", "A shell's centre is the mean energy of the middle 80% of its filled states, over all its element's atoms, and its marks are the means around their 10% and 90% points. Its count includes its share of the bonds, so a formally empty shell has one too.", "Energies are from the valence-band top, and states are counted down to −12 eV, or −17 for Ac 6d, P 3p and Se 4p. A shell may have gaps between its marks, so its centre is a mean and needn't be a level. Weight in a distant band can pull a mark far out, and the centre too.", "The shares of the highest filled and the lowest empty state are means over any states that are degenerate with them. Those within 0.3 eV can differ, since a flatter band nearby can outweigh that state.", "The rest of the states lies in shells that aren't named, such as most elements' outer s, or in no orbital, as between the atoms. Most metals' empty p shells aren't projected on, so their neighbours' counts and shares take in part of that weight.", "The d shell of Ac is wide enough to take in part of the neighbours' states, so its weight in the filled states can be too high.", "The f shell of Ac is empty in the free atom, so its count is mixed in from other states, and its weight in the filled states depends much on the projection.", "r²SCAN puts the empty f levels of Ac too low, so their share of the lowest empty states can be too high.", "These states are calculated without spin–orbit coupling, which would split Se 4p."], "caution": "The crystal's structure or ground state is in some doubt; see the notes after the results.", "values": {"filled_shells": {"Ac 6d": {"electrons_per_atom": 1.9, "centre_eV": null, "lower_mark_eV": null, "upper_mark_eV": -1.2}, "Ac 5f": {"electrons_per_atom": 0.4, "centre_eV": -2.63, "lower_mark_eV": -7.6, "upper_mark_eV": -0.9}, "P 3p": {"electrons_per_atom": 3.5, "centre_eV": null, "lower_mark_eV": null, "upper_mark_eV": -1.1}, "Se 4p": {"electrons_per_atom": 4.5, "centre_eV": -2.55, "lower_mark_eV": -4.0, "upper_mark_eV": -1.5}}, "shares_within_0.3_eV_of_the_valence_band_top_percent": {"P 3p": 58, "Ac 6d": 22, "Se 4p": 9, "Ac 5f": 8, "the rest": 3}, "shares_within_0.3_eV_of_the_conduction_band_bottom_percent": {"P 3p": 53, "Ac 6d": 16, "Ac 5f": 7, "Se 4p": 5, "the rest": 19}, "shares_of_the_highest_filled_state_percent": {"P 3p": 61, "Se 4p": 14, "Ac 6d": 10, "Ac 5f": 10, "the rest": 5}, "shares_of_the_lowest_empty_state_percent": {"P 3p": 53, "Ac 6d": 16, "Se 4p": 7, "Ac 5f": 6, "the rest": 18}}, "structure": {"cell": {"a": 6.053, "c": 17.831}, "sites": [["Ac", "2a", 0, 0, 0], ["Ac", "2a", 0, 0, 0.474], ["Ac", "4b", 0, 0.5, 0.2102], ["P", "8c", 0.187, 0.187, 0.8493], ["Se", "2a", 0, 0, 0.1756], ["Se", "2a", 0, 0, 0.6558], ["Se", "4b", 0, 0.5, 0.0314]], "relaxed_in": "r²SCAN+rVV10", "starting_structure": "a guess, made by putting other elements into another crystal's structure, and relaxing or resizing it with learned potentials"}, "ground_state": {"method": "r²SCAN+rVV10", "program": "our DFT code", "energy_above_hull_meV_per_atom": 10, "magnetic_order": "none"}, "notes_on_the_results": {"notes": ["Part of Ac 6d lies far down, among the s bands, which pull its lower mark down to −12.6 eV, and can pull its centre too, which comes out at −4.07 eV, so neither is given as a value.", "Part of P 3p lies far down, among the s bands, which pull its lower mark down to −8.6 eV, and can pull its centre too, which comes out at −3.41 eV, so neither is given as a value.", "The remaining notes are on the crystal's structure and ground state.", "The crystal lies 10 meV per atom above another structure of this formula, one from Alexandria in space group Pnma.", "In r²SCAN+rVV10, a gap as narrow as this crystal's is often half the real one, or less."]}, "run_times": {"this_property": ["Our DFT code, r²SCAN+rVV10 single point with density of states (12 atoms, 5×5×5 k-mesh, 10×10×10 k-mesh for the density of states): 97 s on 16 vCPUs (Intel Xeon)."]}}